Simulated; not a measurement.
{"formula": "Ca2IrSb2", "space_group": "C2/m", "property": "Mössbauer parameters", "of": {"nucleus": "121Sb"}, "method": {"name": "r²SCAN+rVV10", "program": "dft", "known_error": "In our tests its isomer shifts missed 16 measured ones by 0.5 mm/s on average, and its quadrupole couplings missed 83 measured ones of various elements, three of them Sb's, by 10% in the median."}, "notes": ["The parameters are for atoms at rest. Velocities are for the γ ray of 37.13 keV. The coupling is eQVzz, for the ground level's tabulated quadrupole moment Q of −543 mb (Stone, IAEA, INDC(NDS)-0833, 2021). A site's number counts its element's sites in the structure's order.", "The isomer shift is against InSb, from the density at the nucleus by a straight line that is fitted to the measured shifts of 16 sites. In our tests that line put InSb itself at +0.47 mm/s, and not at zero. How well it ranks similar crystals hasn't been tested.", "Spin–orbit coupling is left out, which can move the gradients at and beside Ir and Sb. In our tests it moved some heavy elements' by next to nothing, and Bi's in Bi₂Se₃ by over half."], "structure": {"cell": {"a": 10.98, "b": 4.566, "c": 11.092, "beta": 116.92}, "sites": [["Ca", "4i", 0.0032, 0, 0.3353], ["Ca", "4i", 0.1867, 0, 0.1212], ["Ir", "4i", 0.2774, 0, 0.6601], ["Sb", "4i", 0.3381, 0, 0.4465], ["Sb", "4i", 0.4821, 0, 0.1245]], "relaxed_in": "r²SCAN+rVV10", "starting_structure": "a calculated one from the Alexandria database"}, "values": {"sites": {"Sb1": {"isomer_shift_mm_per_s": 1.23, "quadrupole_coupling_mm_per_s": -9.08, "Vzz_1e21_V_per_m2": 20.7, "asymmetry": 0.23, "Vzz_axis": "along a"}, "Sb2": {"isomer_shift_mm_per_s": 0.94, "quadrupole_coupling_mm_per_s": -13.4, "Vzz_1e21_V_per_m2": 30.6, "asymmetry": 0.19, "Vzz_axis": "at 67° to its shortest bond (to Ir)"}}, "mean_isomer_shift_mm_per_s": 1.09}, "ground_state": {"method": "r²SCAN+rVV10", "program": "dft", "energy_above_hull_meV_per_atom": 67, "magnetic_order": "none"}, "notes_on_the_results": {"notes": ["By Löwdin's projections, Sb1's valence shell holds 1.57 s and 3.53 p electrons, of which the p orbital along the axis of Vzz holds 1.06 electrons, and the two across it 1.24 each on average; Sb2's valence shell holds 1.57 s and 3.84 p electrons, of which the p orbital along the axis of Vzz holds 1.04 electrons, and the two across it 1.40 each on average. These counts move charge from anions to cations, so they compare only between sites with like neighbours, and to about 0.03 electron. In our tests such counts followed large changes of a gradient, but not always those of about 10%. In a few test crystals an s electron was worth about −19 mm/s of shift, and a p electron +1."]}, "run_times": {"this_property": ["r²SCAN+rVV10 single point with electric field gradients, 2 runs (10 atoms): 23 s (960 k-points) and 42 s (1,620 k-points) on 16 vCPUs (AMD EPYC).", "r²SCAN+rVV10 single point (10 atoms, 450 k-points): 20 s on 16 vCPUs (AMD EPYC).", "Together these used 23 vCPU-minutes."]}}